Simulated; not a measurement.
{"formula": "Ba2ZnSi2O7", "space_group": "C2/c", "property": "point defect", "of": {"defect": "F on O's site", "site": ["O", "8f", 0.1093, 0.1323, 0.1322]}, "method": {"name": "HSE06 supercell at one k-point, with the atoms held where r²SCAN left them after a search in PBEsol, and corrected for its size", "program": "VASP 6.6.1, with our DFT code for the band gap and the permittivities, and pydefect 0.10.1 for the correction"}, "notes": ["Only the nearest neighbours are listed, so longer bonds may be left out.", "The remaining notes are on the crystal's structure and ground state.", "The gap in r²SCAN is typically 20 to 30% too narrow, by our tests."], "caution": "Some of these results are doubtful; see the notes after them.", "values": {"host_band_gap_eV": 5.92, "stable_charges": null, "transition_levels": [{"charges": "+1/-1", "above_valence_band_eV": null, "below_conduction_band_eV": null}]}, "structure": {"cell": {"a": 8.44, "b": 10.74, "c": 8.448, "beta": 111.07}, "sites": [["Ba", "8f", 0.2263, 0.0424, 0.4738], ["Zn", "4e", 0, 0.7416, 0.25], ["Si", "8f", 0.1141, 0.2816, 0.1371], ["O", "4e", 0, 0.3333, 0.25], ["O", "8f", 0.0286, 0.3525, 0.9555], ["O", "8f", 0.1093, 0.1323, 0.1322], ["O", "8f", 0.199, 0.1573, 0.7649]], "relaxed_in": "r²SCAN", "starting_structure": "a measured one from the Crystallography Open Database"}, "ground_state": {"method": "r²SCAN", "program": "our DFT code", "energy_above_hull_meV_per_atom": 0, "magnetic_order": "none"}, "notes_on_the_results": {"notes": ["Charges from +1 to −1 were calculated, in a supercell of 72 atoms whose images lie 9.6 Å apart. There, at one mean-value k-point, away from Γ, VASP relaxed 13 defect structures with PBEsol, and then, with r²SCAN, the best at each charge that the defect held. A relaxation stops, often at its first step in the second functional, once it is predicted to gain under 4 meV more in the first or 8 meV in the second, and that gain is counted. One that runs out of steps may have up to 50 meV left. The size correction (after Kumagai and Oba) uses a static permittivity of 7.6 to 9.8 by axis. Of three sites it is on the one that is lowest at a charge of +1, by 0.24 and 1.21 eV in PBEsol. Its other charges were started only there, and on another site its levels may differ. Of the four sites that O has, only three were calculated.", "VASP then ran HSE06 on three of the defect's structures and on the perfect cell, with the atoms held. Those are the states that were stable in r²SCAN or might become so, and the hybrid hasn't tested any other charge. The valence-band top is the perfect cell's highest level, moved by r²SCAN's step from its k-point to the true top, and the gap of 5.9 eV is HSE06's by our DFT code.", "As the Fermi level rises through the gap, the defect's charge seems to go from +1 to −1. (+1/−1) isn't settled: at a charge of 0, the study in r²SCAN, with self-interaction taken out, traps its electron, and the hybrid binds it less than that study does, and by under 0.6 eV if at all, on a structure from that study. Whatever that state's energy, the charges +1 and −1 cross 4.99 eV above the valence-band top and 0.93 eV below the conduction-band bottom, so the donor level is at least that deep. The charge of −1 may not be stable at all, since the state at a charge of 0 may lie lower.", "Counting from the valence-band top, the study from r²SCAN's energies, in the same gap, has (+1/0) at 4.82 eV; (0/−1) unsettled at 5.08 eV. That study's energy at a charge of 0 isn't plain r²SCAN's, whose self-interaction tends to spread a carrier. The trapped electron's energy is taken from its orbital, as calculated in the same structure without that carrier. Not all of that study's levels are settled.", "At a charge of +1, it has 1 Si at 1.66 Å, where O had 1 Si at 1.60 Å. At a charge of −1, it has 3 Ba at 2.41 to 2.55 Å and 2 O at 2.46 to 2.88 Å, where O had 1 Si at 1.60 Å and 1 Ba at 2.69 Å (of which 1 Si is now 3.08 Å away), and lies 1.5 Å off the site.", "With self-interaction taken out, the study in r²SCAN traps an electron 1.09 eV from the conduction-band bottom, at a charge of 0. Methods can differ by half an eV or more on such a carrier, even on one structure.", "These further numbers aren't settled. A state at a charge of 0 isn't counted, since a carrier is bound less than in r²SCAN with its self-interaction taken out. If it is counted, then by HSE06's own states, at +1, 0 and −1, the metastable (+1/0) lies 0.30 eV below the conduction-band bottom.", "HSE06 often makes so wide a gap too narrow, by a few tenths of an eV or, in the widest, by over 2 eV, so levels may lie further from one edge or both than is given, and one just inside the true gap may be missed."], "on_the_method": {"known_error": "Twenty donors' levels were 0.13 eV from measured ones on average, but the eight deeper than 0.1 eV were 0.3 off and the worst 1.2."}}, "run_times": {"this_property": ["Our DFT code, r²SCAN single point (24 atoms, 30 k-points): 13 s on 4 vCPUs (AMD EPYC).", "Our DFT code, HSE06 single point with band energies (24 atoms, 18 k-points, bands at 1 k-point): 77 s on 16 vCPUs (AMD EPYC).", "Our DFT code, r²SCAN single point with band energies (24 atoms, 63 k-points, bands at 4 k-points): 9 s on 16 vCPUs (AMD EPYC).", "Our DFT code, r²SCAN DFPT Γ-point phonons, permittivity and Born charges with their ground state (24 atoms, 30 k-points, further k-points of its own for the field's response): 55 s on 16 vCPUs (Intel Xeon).", "pydefect, finite-size charge corrections, 21 runs: 2 to 5 s each on 4 vCPUs (AMD EPYC), summing to 68 s.", "Its runs, timed or not, include those on the perfect crystal, and the semilocal search for the defect's structures."]}}